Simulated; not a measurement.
{"title": "Diffusion of Ga through TaSi₂, by Si vacancies", "series": ["Ga in silicides, on a non-metal's site", "Guests in TaSi₂, on the Si site"], "method": "Plane-wave PAW DFT in our DFT code, in a neutral periodic cell of the ideal crystal, of fixed size, at 0 K, with no zero-point energy or spin–orbit coupling. The learned potential PET-OMat-S 1.0 proposed starting structures, and gives none of the values. r²SCAN relaxed them with quicker settings: a 2×2×2 k-mesh, a smearing of 0.2 eV, coarser grids, larger cores for a host's late metals, and plane waves that fade out around 390 eV. r²SCAN's energies are single points at those structures, on a 5×5×5 mesh (interpolated from a coarser one) with that cutoff at 390 eV and a search for lower electronic and magnetic states, and are extrapolated from a smearing of 0.1 eV to none. PBEsol, RPBE and optB86b-vdW gave single points on the coarse mesh, with spin only where r²SCAN has moments and with those structures stretched to each one's own lattice, and take r²SCAN's correction for the mesh. Tantalum has 13 valence electrons.", "search": "The potential found 30 forms and tried 71 paths between them. r²SCAN then made 16 relaxations, screened the saddles that could matter by single points, and made 11 climbing-image elastic bands, from bent starts. No saddle's vibrations were calculated. The search allows one vacancy, within 5.5 Å of the guest, and at most one host atom on a wrong site, so it leaves out clusters of vacancies. This is diffusion through the perfect lattice, while in a real film grain boundaries are often much faster.", "definitions": "The migration barrier is the highest saddle of the lowest path found on which the guest can travel without end, over the defect's lowest form. The pair has to travel as a whole, so the vacancy must also get round the guest, or leave it and come back. A binding energy is positive where the two attract. The activation energies are the highest saddle over the lone guest on its site, with and without the cost of making the vacancy, and hold at low temperature while few guests are paired. But where a vacancy costs less than the binding energy, most guests on these sites are paired in equilibrium, so the one with equilibrium vacancies counts from the pair, and equals the migration barrier. Clusters aren't allowed for. A guest that prefers another sort of site has to pay that difference too. A removed host atom goes to a reservoir at either of two limits. Each is where the host meets that pure element (body-centred cubic Ta; diamond-cubic Si) or, if that comes first, where the other element's vacancies cost nothing. Each method has its own limits, which are named as in r²SCAN. These are outer bounds, which ignore antisites, the host's other compounds and any that the guest would form. A relaxation volume is by how much the defect would swell the crystal at a fixed shape (which the bulk modulus also assumes), and directions are on the conventional cell's three axes.", "known_errors": "Against measurements, the main method's activation energies with equilibrium vacancies, taken at a pure element's chemical potential or midway between the two and not at these records' narrower limits, were 51% off on average (2.25 eV, and at worst 101% too high, for Mo in MoSi₂) for 10 cases in TiC, ZrC, NbC, NiAl, MoSi₂, TiSi₂, CoSi₂ and TiN, and 9 were too high. That misses our mark for the values. The other functionals erred alike. The cell's size and the search's limits explain a part. The rest, which wasn't tested, is probably that real samples are off stoichiometry, and diffuse by clusters of defects or along boundaries. So diffusion in a real film may be many decades faster. The barrier wasn't checked apart from the other terms. In tests, a final mesh 1.6 times as dense moved 9 barriers by 0.01 eV on average (0.4% of their size, and 0.03 eV at most), and 21 vacancies' formation energies by 0.03 eV on average (1.4% of their size, and 0.13 eV at most). Cells of twice the size moved 14 barriers by 0.09 eV on average (3.0% of their size, and 0.39 eV at most), and 12 vacancies' formation energies by 0.07 eV on average (2.3% of their size, and 0.29 eV at most). VASP in our DFT code's place moved 7 barriers by 0.01 eV on average (0.3% of their size, and 0.02 eV at most), and 4 vacancies' formation energies by 0.01 eV on average (0.3% of their size, and 0.02 eV at most). The search can miss a lower path or form. Of 53 routes that a test searched again, twice as hard and with other potentials, 4 ended with a saddle or a resting form over 0.1 eV lower, and 2 with one that much higher, by up to 23% of the barrier. Binding energies are less sure in proportion. The denser mesh moved 7 of them by 0.03 eV on average (9% of their size, and 0.06 eV at most), and the larger cells moved 10 by 0.04 eV (10%, and 0.14 eV at most).", "host": {"name": "TaSi₂", "structure": "CrSi₂ type", "space_group": "P6_222 (180)", "r²SCAN lattice constants, Å": [4.777, 4.777, 6.556], "r²SCAN bulk modulus, GPa": 196, "supercell": "162 sites, at least 13.11 Å from their images", "formation energy, eV per atom": {"r²SCAN": -0.46, "PBEsol": -0.58, "RPBE": -0.44, "optB86b-vdW": -0.45}, "r²SCAN mean Bader charges, e": {"Ta": 0.94, "Si": -0.47}, "r²SCAN chemical potentials, in eV from the pure elements'": {"Ta-rich": {"Ta": 0.0, "Si": -0.69}, "Si-rich": {"Ta": -1.38, "Si": 0.0}}}, "values": {"migration barrier, eV": {"r²SCAN": 0.74, "PBEsol": 0.75, "RPBE": 0.74, "optB86b-vdW": 0.73}, "vacancy's formation energy, eV": {"against pure Si": {"r²SCAN": 1.99, "PBEsol": 2.31, "RPBE": 1.81, "optB86b-vdW": 1.97}, "Ta-rich": {"r²SCAN": 1.3, "PBEsol": 1.44, "RPBE": 1.15, "optB86b-vdW": 1.29}, "Si-rich": {"r²SCAN": 1.99, "PBEsol": 2.31, "RPBE": 1.81, "optB86b-vdW": 1.97}}, "activation energy with equilibrium vacancies, eV": {"Ta-rich": {"r²SCAN": 2.03, "PBEsol": 2.19, "RPBE": 1.87, "optB86b-vdW": 2.02}, "Si-rich": {"r²SCAN": 2.72, "PBEsol": 3.06, "RPBE": 2.53, "optB86b-vdW": 2.7}}, "binding energy of the lowest pair, eV": {"r²SCAN": 0.0, "PBEsol": 0.01, "RPBE": 0.01, "optB86b-vdW": 0.0}, "activation energy at a fixed concentration of vacancies, eV": {"r²SCAN": 0.73, "PBEsol": 0.75, "RPBE": 0.72, "optB86b-vdW": 0.73}, "r²SCAN binding energy of a pair 4.78 Å apart, partly with the quicker settings, eV": -0.02, "the path's highest hop that moves the guest": {"in which": "the guest moves 2.41 Å", "its top over the lowest pair, eV": {"r²SCAN": 0.56, "PBEsol": 0.58, "RPBE": 0.52, "optB86b-vdW": 0.49}}, "directions": "That barrier is for travel within the (0 0 1) plane or any equivalent. A vacancy that goes further than 5.5 Å from the guest wasn't tried, and might open more directions at that barrier.", "migration barrier in all three dimensions (an upper bound), eV": {"r²SCAN": 0.96, "PBEsol": 0.91, "RPBE": 0.86, "optB86b-vdW": 0.83}, "agreement": "r²SCAN, PBEsol, RPBE and optB86b-vdW put the migration barrier from 0.73 to 0.75 eV, a spread of 3% of r²SCAN's value."}, "rates": {"about": "Each is log₁₀ of a rate in s⁻¹, as ν exp(−E/kT) with that functional's energy. ν is 4.5 THz, the frequency in a sine-shaped well of the limiting hop's r²SCAN height, length and mass. That leaves out the entropy and the number of equivalent hops, which can add two or more decades, and an error of 0.1 eV is 0.75 decades at 400 °C.", "one pair's passages over the highest saddle": {"100 °C": {"r²SCAN": 2.7, "PBEsol": 2.5, "RPBE": 2.7, "optB86b-vdW": 2.8}, "400 °C": {"r²SCAN": 7.1, "PBEsol": 7.0, "RPBE": 7.1, "optB86b-vdW": 7.2}, "800 °C": {"r²SCAN": 9.2, "PBEsol": 9.1, "RPBE": 9.2, "optB86b-vdW": 9.2}}}, "the lowest form, in r²SCAN": {"form": "The guest is on a site of Si, 0.07 Å from its centre. Empty site: Si (2.6 Å from the guest).", "guest's nearest atoms' distances, Å": {"Si": [2.51, 2.51, 2.84, 2.84, 3.05, 3.05], "Ta": [2.67, 2.67, 2.76, 2.76, 2.93]}, "guest's Bader charge, e": -0.12, "guest's Bader volume, Å³": 14.4, "guest's moment, μB": 0.0, "relaxation volume, Å³": 1.5, "atoms around the guest (x y z from it, Å)": "Si 0.02 -1.29 -2.15; Si -1.11 0.66 2.15; Ta 0.11 1.47 -2.22; Ta 1.33 -0.64 2.22; Ta -2.31 1.51 0.00; Ta 0.15 -2.76 0.00; Si 2.54 -1.27 0.00; Si 0.17 2.83 0.00; Ta 2.53 1.47 0.00; Si -1.13 -1.91 2.09; Si -2.22 -0.02 -2.09; Si 2.54 0.04 -2.17; Si 1.30 2.19 2.17"}, "the highest saddle, in r²SCAN": {"on a hop in which": "an atom of Si moves 2.42 Å", "that atom's nearest atoms' distances, Å": {"Ta": [2.45, 2.46], "Si": [2.5, 2.5, 2.56, 2.56]}, "guest's nearest atoms' distances, Å": {"Si": [2.57, 2.58, 2.7, 2.78, 2.84, 3.17, 3.19, 3.27, 3.27], "Ta": [2.64, 2.64, 2.72, 2.78, 2.81]}, "guest's Bader charge, e": -0.18, "guest's Bader volume, Å³": 13.6, "guest's moment, μB": 0.0, "relaxation volume, Å³": 2.4, "atoms around the guest (x y z from it, Å)": "Si -0.05 -1.34 -2.19; Si -1.19 0.63 2.20; Ta 0.00 1.41 -2.23; Ta 1.22 -0.70 2.23; Si -2.34 -1.35 0.00; Ta -2.37 1.34 0.00; Si 2.44 -1.32 0.01; Ta 0.00 -2.78 -0.01; Ta 2.43 1.42 0.00; Si -0.02 2.84 -0.02; Si -1.18 -1.98 2.17; Si -2.32 -0.03 -2.19; Si 1.18 2.14 2.16; Si 2.44 -0.01 -2.18"}, "path": {"about": "Energies here are r²SCAN's with the quicker settings, over form A, which is the lowest with the final ones. These hops can be repeated without end, and each round advances the guest by 2.39 Å along [0 1 0] on average.", "forms": {"A": {"energy, eV": 0.0, "form": "The guest is on a site of Si, 0.07 Å from its centre. Empty site: Si (2.6 Å from the guest)."}, "B": {"energy, eV": 0.03, "form": "The guest is on a site of Si, 0.02 Å from its centre. Empty site: Si (4.8 Å from the guest)."}, "C": {"energy, eV": 0.04, "form": "The guest is on a site of Si, 0.03 Å from its centre. Empty site: Si (5.5 Å from the guest)."}, "D": {"energy, eV": 0.02, "form": "The guest is on a site of Si, 0.06 Å from its centre. Empty site: Si (4.8 Å from the guest)."}, "E": {"energy, eV": 0.13, "form": "The guest is on a site of Si, 0.21 Å from its centre. Empty site: Si (2.6 Å from the guest)."}}, "hops": [{"from": "A", "to": "B", "in which": "an atom of Si moves 2.53 Å", "top, eV": 0.48}, {"from": "B", "to": "C", "in which": "an atom of Si moves 2.55 Å", "top, eV": 0.56}, {"from": "C", "to": "D", "in which": "an atom of Si moves 2.42 Å", "top, eV": 0.71}, {"from": "D", "to": "E", "in which": "an atom of Si moves 2.54 Å", "top, eV": 0.61}, {"from": "E", "to": "E", "in which": "the guest moves 2.41 Å", "top, eV": 0.56}, {"from": "E", "to": "D", "in which": "an atom of Si moves 2.54 Å", "top, eV": 0.61}, {"from": "D", "to": "C", "in which": "an atom of Si moves 2.42 Å", "top, eV": 0.71}, {"from": "C", "to": "B", "in which": "an atom of Si moves 2.55 Å", "top, eV": 0.56}, {"from": "B", "to": "A", "in which": "an atom of Si moves 2.53 Å", "top, eV": 0.48}]}, "run_times": ["r²SCAN relaxation of the perfect supercell, in our DFT code (162 atoms): 145 s on 16 vCPUs (AMD EPYC).", "r²SCAN single points at the full cutoff, on the fine mesh with a search for lower electronic states, and on the coarse mesh, in our DFT code, 13 runs (161 to 162 atoms): 319 to 1,281 s each on 32 vCPUs (AMD EPYC, Intel Xeon).", "single points in PBEsol, RPBE, optB86b-vdW, in our DFT code, 4 runs (161 to 162 atoms): 177 to 6,162 s each on 8 vCPUs (AMD EPYC, Intel Xeon).", "relaxations of a reference crystal or molecule in each functional, in our DFT code, 8 runs (1 to 9 atoms): 5 to 217 s each on 8 vCPUs (AMD EPYC, Intel Xeon).", "a search for forms and paths with the learned potential PET-OMat-S 1.0, which only proposes structures (161 atoms): 433 s on 8 vCPUs (Intel Xeon).", "a stretch of the search for the lowest path, which is many r²SCAN relaxations and elastic bands, in our DFT code, 3 runs (161 atoms): 745 to 2,954 s each on 16 vCPUs (AMD EPYC).", "a search for single sites' forms with the learned potential PET-OMat-S 1.0, which only proposes structures, 2 runs (161 to 162 atoms): 93 to 224 s each on 4 vCPUs (AMD EPYC, Intel Xeon).", "r²SCAN relaxations of one site, in our DFT code, 2 runs (161 to 162 atoms): 139 to 358 s each on 8 vCPUs (AMD EPYC)."]}